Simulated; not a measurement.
{"formula": "TiCrP", "space_group": "P-62m", "property": "electron–phonon coupling and superconductivity", "method": {"name": "An attempt at harmonic phonons and their coupling to the electrons by linear response in r²SCAN, without spin–orbit coupling, and then at the isotropic Eliashberg equations, with an assumed μ* of 0.13, the conventional value (arXiv:cond-mat/9604124), which we take at the phonons' root mean square energy", "program": "dft", "known_error": "In our tests on 39 superconductors it gave 0.3 to 5.5 times the measured transition temperature, and typically 1.3 times, on 20 its λ was typically 1.5 times the value inferred from experiment, and a few metals that hardly superconduct, or don't, got transitions of up to 12 K."}, "notes": ["The remaining notes are on the crystal's structure and ground state.", "r²SCAN puts the magnetic metals Cr, Fe and Co too low in energy beside many of their compounds, so one that has been made can seem unstable, most of all where that element is among its competing phases."], "caution": "Some of these results are doubtful; see the notes after them.", "values": {"electron_phonon_coupling_lambda": null, "superconducting_temperature_K": null}, "structure": {"cell": {"a": 6.378, "c": 3.235}, "sites": [["Ti", "3f", 0.4048, 0, 0], ["Cr", "3g", 0.7466, 0, 0.5], ["P", "1a", 0, 0, 0], ["P", "2d", "1/3", "2/3", 0.5]], "relaxed_in": "r²SCAN", "starting_structure": "a measured one from the Crystallography Open Database"}, "ground_state": {"method": "r²SCAN", "program": "dft", "energy_above_hull_meV_per_atom": 5, "magnetic_order": "ferromagnetic"}, "notes_on_the_results": {"notes": ["Those differ slightly, which adds to the error of any difference between the runs, and can by itself fail a check.", "No value is given. The ground state has moments, which a run in PBEsol didn't keep, and this calculation is of the crystal without them.", "Its Fermi surface has features that are too fine for the mesh. There were 3 runs, in which the phonons' mesh, the k-points and the Fermi surface's mesh stood for supercells of the following widths. At 13, 38 and 89 Å, the Fermi surface wasn't well resolved, and λ was 0.24. At 13, 38 and 128 Å, the same happened. At 13, 38 and 166 Å, the Fermi surface wasn't well resolved, and λ was 0.23. No larger mesh was tried, by our limits on a calculation's memory and time. The run's numbers follow all the same. They may be far off.", "The DFT code relaxed the crystal again in r²SCAN, where its volume is 0.3% smaller. Linear response gave its harmonic phonons and their coupling to the electrons, on a mesh that stands for a supercell 13 Å wide. The electrons' smearing of 0.4 eV, with which the phonons were calculated, can hide a weak charge-density wave. For the sums over the Fermi surface, the phonons and their coupling were interpolated onto a much denser mesh.", "Coupling: λ = 0.23, with 0.54 states per eV per atom at r²SCAN's Fermi level. The phonons that couple have a logarithmic mean of 28.5 meV and a root mean square of 32.2 meV, so λ⟨ω²⟩ = 241 meV². That product goes inversely as the mass of the atoms that move, so it weighs light atoms most, and compares the strength of scattering only between crystals of like masses. The highest phonon is 62.4 meV.", "Phonons under 30.2 meV give half of λ. By wavevector, the 25% of the zone that couples most strongly gives half. The three lowest of the 27 branches give 19%. By the atoms that move, Ti gives 0.10, Cr gives 0.08 and P gives 0.05.", "Transition: the isotropic Eliashberg equations give none down to 0.1 K with an assumed repulsion of μ* = 0.13, or even 0.10.", "The coupling makes the electrons 1 + λ = 1.23 times as heavy, and with that their heat capacity over the temperature is γ = 4.68 mJ/(mol K²) per formula unit. The bands alone give a plasma energy of E = 2.1 eV and a Fermi speed of v = 0.20 × 10⁶ m/s, in the mean over directions. With no isotropic transition, no gap, penetration depth or coherence length is given.", "With an eighth of the points on the mesh for the Fermi surface, λ comes out within 1%. The density of states on the mesh for the Fermi surface is 17% below the converged one, so λ is probably about as much too low. The figure that is given for the states at the Fermi level is the converged one, and not the mesh's. These numbers are from the run at 13, 38 and 166 Å.", "The remaining notes are on the crystal's structure and ground state.", "The crystal lies 5 meV per atom above another structure of this formula, one built by analogy with a form of TiVP, in space group Pnma.", "DFT often gives a metal weak moments that the real one lacks, so this one's may not be real."]}, "run_times": {"this_property": ["r²SCAN single point, 2 runs (9 atoms): 4 s (112 k-points) and 19 s (960 k-points) on 4 vCPUs (AMD EPYC).", "r²SCAN relaxation (9 atoms, 432 k-points, 5 steps): 21 s on 4 vCPUs (AMD EPYC).", "r²SCAN DFPT electron–phonon coupling with its ground state, Boltzmann resistivity and Eliashberg equations, 2 runs (9 atoms, 432 k-points, 16-point q-mesh): 46 min (16,000-point fine k- and q-mesh) and 49 min (5,488-point fine k- and q-mesh) on 60 vCPUs (Intel Xeon).", "r²SCAN DFPT electron–phonon coupling with its ground state, Boltzmann resistivity and Eliashberg equations (9 atoms, 432 k-points, 16-point q-mesh, 35,152-point fine k- and q-mesh): 11 min on 60 vCPUs (AMD EPYC).", "Together these used 106 vCPU-hours."]}}